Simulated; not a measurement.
{"formula": "Mg2Sn2As3P", "space_group": "C2", "property": "surface energy and band edges", "of": {"face": "(1 1 0)", "terminations": ["half a plane of As, with Mg at 0.61 Å beneath it as cut", "half a plane of As, with Mg at 0.69 Å beneath it as cut"]}, "method": {"name": "r²SCAN+rVV10 on a slab, with HSE06 for the band edges that are marked so", "program": "dft", "known_error": "In our tests on ten faces, ionisation energies were on average 0.4 eV off in HSE06 and 0.8 in r²SCAN, and up to 1.1 and 1.7 too low (MgO), and seven faces' affinities 0.3 and 0.4 eV off on average, and up to 0.9 and 1.2; the surface energy is untested."}, "notes": ["The cut leaves half of one plane on each side, and a face that ends in a whole plane can have very different values.", "The cut breaks 5.0 Mg–As (2.60 to 2.61 Å), 2.5 Mg–P (2.54 Å) and 2.5 Sn–As (2.60 to 2.61 Å) bonds per nm², for the two new faces together.", "The slab's two sides differ, so its energy and stress are their means, and any pair of numbers is in the order of the terminations.", "The slab is bare and stoichiometric. A learned potential (PET-OMat) chose its cut and starting positions, from which r²SCAN+rVV10 relaxed it, with its middle held. A reconstruction may have been missed.", "The values leave out spin–orbit coupling.", "The remaining notes are on the crystal's structure and ground state.", "The gap in r²SCAN+rVV10 is typically 20 to 30% too narrow, by our tests."], "caution": "Some of these results are doubtful; see the notes after them.", "structure": {"cell": {"a": 13.186, "b": 6.044, "c": 6.004, "beta": 116.86}, "sites": [["Mg", "4c", 0.121, 0, 0.8629], ["Sn", "4c", 0.1242, 0.5105, 0.3777], ["As", "2a", 0, 0.2578, 0], ["As", "4c", 0.2502, 0.2579, 0.7533], ["P", "2b", 0, 0.7493, 0.5]], "relaxed_in": "r²SCAN+rVV10", "starting_structure": "a calculated one from the Open Quantum Materials Database", "slab": {"atoms": 64, "thickness_A": 21.5, "surface_cell": {"a": 7.25, "b": 11.19, "gamma": 102.0}}}, "values": {"mean_surface_energy_J_per_m2": 0.88, "ionisation_energy_eV": [4.66, 4.9], "electron_affinity_eV": [3.48, 3.71], "ionisation_energy_hse06_eV": [4.82, 5.07], "electron_affinity_hse06_eV": [3.33, 3.58], "mean_tensile_surface_stress_averaged_over_directions_N_per_m": 1.9, "outer_atoms_move_out_from_slab_middle_A": [{"As": -0.22}, {"As": -0.31}]}, "ground_state": {"method": "r²SCAN+rVV10", "program": "dft", "energy_above_hull_meV_per_atom": 2, "magnetic_order": "none"}, "notes_on_the_results": {"notes": ["Relaxing forms new As–P bonds of 2.40 Å.", "It moves As atoms by up to 1.3 Å, so the values are of a face that has rearranged, and may no longer end as it was cut.", "Another cut of this face, which the learned potential puts about as low or lower, wasn't calculated to the end or failed a check."]}, "run_times": {"this_property": ["The learned potential PET-OMat, first guess at the structure, which DFT may not use (8 atoms): 8 s on 4 vCPUs (Intel Xeon).", "The learned potential PET-OMat, screening and relaxations of candidate slabs, 4 runs (at most 128 atoms): from 46 s (1 face) to 2.6 min (15 faces) on 16 vCPUs, summing to 5.1 min.", "r²SCAN+rVV10 single point, 31 runs: from 7 s (16 atoms, 30 k-points) to 4.8 min (64 atoms, 40 k-points, cell with vacuum) on 16 vCPUs (Intel Xeon), summing to 44 min.", "r²SCAN+rVV10 single point, 8 runs: from 13 s (8 atoms, 63 k-points) to 2.2 min (48 atoms, 15 k-points, cell with vacuum) on 4 vCPUs (Intel Xeon), summing to 5.8 min.", "r²SCAN+rVV10 relaxation in a fixed cell (48 atoms, 6 k-points, cell with vacuum, 6 steps): 2.5 min on 4 vCPUs (Intel Xeon 6975P-C).", "r²SCAN+rVV10 relaxation in a fixed cell, 10 runs (cell with vacuum): from 57 s (24 atoms, 9 k-points, 10 steps) to 3.5 min (64 atoms, 8 k-points, 7 steps) on 16 vCPUs (Intel Xeon), summing to 16 min.", "r²SCAN+rVV10 single point with band energies, 4 runs (64 atoms, cell with vacuum): from 2.7 min (8 k-points, bands at 14 k-points) to 4.0 min (12 k-points, bands at 17 k-points) on 16 vCPUs (Intel Xeon), summing to 14 min.", "r²SCAN+rVV10 single point with band energies, 2 runs (8 atoms, bands at 1 k-point): 9 s (32 k-points) and 13 s (75 k-points) on 4 vCPUs (Intel Xeon).", "HSE06 single point with band energies (8 atoms, 75 k-points, bands at 3 k-points): 33 s on 16 vCPUs (AMD EPYC).", "HSE06 single point, 5 runs (cell with vacuum): from 1.7 min (48 atoms, 2 k-points) to 5.6 min (48 atoms, 6 k-points) on 16 vCPUs (Intel Xeon), summing to 18 min.", "Together these used 26 vCPU-hours.", "These runs were for 7 cuts of its faces together."]}}